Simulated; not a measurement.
{"material": "amorphous Mg₀.₅Zn₀.₅O₀.₇₃N₀.₁₈ on 4H-SiC", "family": "amorphous insulators on GaN and silicon carbide", "design": {"channel": "4H-SiC", "host": "Mg", "guest": "Zn", "share": 0.5, "nitrogen": 0.2}, "what": "one periodic stack of amorphous Mg₀.₅Zn₀.₅O₀.₇₃N₀.₁₈ and 4H-SiC(0001), with two interfaces", "formula": "Mg34Zn34C120H24N14O59Si120", "method": "Quenched from the melt with the learned potential PET-MAD, and partly relaxed in r²SCAN with the channel's inner planes held. The barriers use this stack's line-up, HSE06 edges for the channel, and dielectric-dependent PBE0 edges for the vibrating glass. The channel is two mirrored halves, whose backs are capped with hydrogen and face each other across a gap.", "check_against_measurements": {"summary": "Barriers for holes were compared with 18 photoemission values from three groups, mostly of simple oxides on GaN. A change of insulator within one group's values was 0.63 eV off, against 1.03 eV for predicting no change, but among the metal oxides alone it was hardly better than predicting no change. Barriers for electrons failed the same check (1.6 eV off, no better than no change), and oxynitrides, the interface's own dipole and the other properties are unchecked.", "properties": {"barrier for holes": {"bar": "missed, with an error in a change of 0.63 eV, where 0.5 was allowed and predicting no change gives 1.03", "least_change_taken_as_resolved": "0.65 eV"}}, "failed": {"barrier for electrons": "an error in a change of 1.63 eV, against a bar of 0.50 and 1.60 for predicting no change"}}, "known_limit": "Against 12 measured cases on GaN and SiC, ten of this method's conduction edges were within about 0.8 eV, as often high as low. MgO's was about 3 eV too low, and that of an oxide of Al and Ti 1.5 eV too high. So a change in the barrier for electrons between insulators was no better than predicting none.", "caveats": ["By our own rule, a cell is partly crystallised if its cations' strongest Bragg peak is over half a perfect crystal's. Glassy ones have 0.15 to 0.4 of it, and some lie between.", "The hybrid's gaps of these glasses can miss those of real films by about 2 eV either way. Silica's is 9.9 eV against a measured 8.9 (Afanas'ev and Stesmans, 2000), and MgO's barriers on GaN are 2.3 eV for holes and 0.1 for electrons, against a measured 1.2 and 2.8 (Supardan and colleagues, 2019)."], "quench_ps": 13.8, "partly_crystallised": false, "strongest_bragg_peak_of_the_cations": 0.439, "barriers_ev": {"electrons": null, "holes": null}, "r2scan_gap_at_one_k_point_ev": 0.049, "largest_force_left_ev_angstrom": 0.07, "structure_from_learned_potential": {"lattice_angstrom": [[9.228, 5.328, 0.0], [-9.228, 5.328, 0.0], [0.0, 0.0, 47.993]], "sites_fractional": [["Si", 0.9978, 0.5001, 0.5716], ["Si", 0.1647, 0.8358, 0.5716], ["Si", 0.0022, 0.0069, 0.573], ["Si", 0.1692, 0.3391, 0.5712], ["Si", 0.3297, 0.6688, 0.5716], ["Si", 0.3333, 0.1727, 0.572], ["Si", 0.5024, 0.5094, 0.5726], ["Si", 0.6636, 0.8361, 0.571], ["Si", 0.4955, 0.0016, 0.5713], ["Si", 0.6639, 0.3336, 0.5706], ["Si", 0.8353, 0.6708, 0.5724], ["Si", 0.8288, 0.167, 0.5707], ["C", 0.1636, 0.668, 0.5582], ["C", 0.3312, 0.0037, 0.5582], ["C", 0.1671, 0.1711, 0.5583], ["C", 0.333, 0.5048, 0.5578], ["C", 0.4971, 0.8354, 0.558], ["C", 0.4991, 0.3376, 0.5582], ["C", 0.6692, 0.6727, 0.5579], ["C", 0.833, 0.0023, 0.5584], ["C", 0.6634, 0.1667, 0.5575], ["C", 0.8324, 0.5015, 0.5582], ["C", 0.0008, 0.8389, 0.5585], ["C", 0.9987, 0.334, 0.5583], ["Si", 0.1659, 0.6667, 0.5189], ["Si", 0.3328, 0.0008, 0.5189], ["Si", 0.1667, 0.1671, 0.519], ["Si", 0.3335, 0.5009, 0.5189], ["Si", 0.4994, 0.8333, 0.5188], ["Si", 0.4996, 0.3341, 0.5191], ["Si", 0.6673, 0.6677, 0.519], ["Si", 0.8335, 0.9999, 0.519], ["Si", 0.6659, 0.1664, 0.5185], ["Si", 0.8332, 0.5005, 0.519], ["Si", 0.9999, 0.8345, 0.5192], ["Si", 0.9998, 0.3334, 0.5188], ["C", 0.1667, 0.5, 0.5055], ["C", 0.3333, 0.8333, 0.5055], ["C", 0.1667, 1.0, 0.5055], ["C", 0.3333, 0.3333, 0.5055], ["C", 0.5, 0.6667, 0.5055], ["C", 0.5, 0.1667, 0.5055], ["C", 0.6667, 0.5, 0.5055], ["C", 0.8333, 0.8333, 0.5055], ["C", 0.6667, 1.0, 0.5055], ["C", 0.8333, 0.3333, 0.5055], ["C", 0.0, 0.6667, 0.5055], ["C", 0.0, 0.1667, 0.5055], ["Si", 0.1667, 0.5, 0.4661], ["Si", 0.3333, 0.8333, 0.4661], ["Si", 0.1667, 1.0, 0.4661], ["Si", 0.3333, 0.3333, 0.4661], ["Si", 0.5, 0.6667, 0.4661], ["Si", 0.5, 0.1667, 0.4661], ["Si", 0.6667, 0.5, 0.4661], ["Si", 0.8333, 0.8333, 0.4661], ["Si", 0.6667, 1.0, 0.4661], ["Si", 0.8333, 0.3333, 0.4661], ["Si", 0.0, 0.6667, 0.4661], ["Si", 0.0, 0.1667, 0.4661], ["C", 0.1667, 0.6667, 0.4529], ["C", 0.3333, 0.0, 0.4529], ["C", 0.1667, 0.1667, 0.4529], ["C", 0.3333, 0.5, 0.4529], ["C", 0.5, 0.8333, 0.4529], ["C", 0.5, 0.3333, 0.4529], ["C", 0.6667, 0.6667, 0.4529], ["C", 0.8333, 0.0, 0.4529], ["C", 0.6667, 0.1667, 0.4529], ["C", 0.8333, 0.5, 0.4529], ["C", 0.0, 0.8333, 0.4529], ["C", 0.0, 0.3333, 0.4529], ["Si", 0.1667, 0.6667, 0.4136], ["Si", 0.3333, 0.0, 0.4136], ["Si", 0.1667, 0.1667, 0.4136], ["Si", 0.3333, 0.5, 0.4136], ["Si", 0.5, 0.8333, 0.4136], ["Si", 0.5, 0.3333, 0.4136], ["Si", 0.6667, 0.6667, 0.4136], ["Si", 0.8333, 0.0, 0.4136], ["Si", 0.6667, 0.1667, 0.4136], ["Si", 0.8333, 0.5, 0.4136], ["Si", 0.0, 0.8333, 0.4136], ["Si", 0.0, 0.3333, 0.4136], ["C", 1.0, 0.5, 0.4006], ["C", 0.1667, 0.8333, 0.4006], ["C", 0.0, 0.0, 0.4006], ["C", 0.1667, 0.3333, 0.4006], ["C", 0.3333, 0.6667, 0.4006], ["C", 0.3333, 0.1667, 0.4006], ["C", 0.5, 0.5, 0.4006], ["C", 0.6667, 0.8333, 0.4006], ["C", 0.5, 1.0, 0.4006], ["C", 0.6667, 0.3333, 0.4006], ["C", 0.8333, 0.6667, 0.4006], ["C", 0.8333, 0.1667, 0.4006], ["Si", 1.0, 0.5, 0.3612], ["Si", 0.1667, 0.8333, 0.3612], ["Si", 0.0, 0.0, 0.3612], ["Si", 0.1667, 0.3333, 0.3612], ["Si", 0.3333, 0.6667, 0.3612], ["Si", 0.3333, 0.1667, 0.3612], ["Si", 0.5, 0.5, 0.3612], ["Si", 0.6667, 0.8333, 0.3612], ["Si", 0.5, 1.0, 0.3612], ["Si", 0.6667, 0.3333, 0.3612], ["Si", 0.8333, 0.6667, 0.3612], ["Si", 0.8333, 0.1667, 0.3612], ["C", 0.1667, 0.6667, 0.348], ["C", 0.3333, 0.0, 0.348], ["C", 0.1667, 0.1667, 0.348], ["C", 0.3333, 0.5, 0.348], ["C", 0.5, 0.8333, 0.348], ["C", 0.5, 0.3333, 0.348], ["C", 0.6667, 0.6667, 0.348], ["C", 0.8333, 0.0, 0.348], ["C", 0.6667, 0.1667, 0.348], ["C", 0.8333, 0.5, 0.348], ["C", 0.0, 0.8333, 0.348], ["C", 0.0, 0.3333, 0.348], ["H", 0.1667, 0.6667, 0.3257], ["H", 0.3333, 0.0, 0.3257], ["H", 0.1667, 0.1667, 0.3257], ["H", 0.3333, 0.5, 0.3257], ["H", 0.5, 0.8333, 0.3257], ["H", 0.5, 0.3333, 0.3257], ["H", 0.6667, 0.6667, 0.3257], ["H", 0.8333, 0.0, 0.3257], ["H", 0.6667, 0.1667, 0.3257], ["H", 0.8333, 0.5, 0.3257], ["H", 0.0, 0.8333, 0.3257], ["H", 0.0, 0.3333, 0.3257], ["Si", 0.0033, 0.4993, 0.9995], ["Si", 0.1675, 0.8314, 0.0006], ["Si", 0.9992, 0.9988, 0.0009], ["Si", 0.1702, 0.3357, 0.9998], ["Si", 0.3393, 0.6709, 0.9991], ["Si", 0.3327, 0.1657, 0.9996], ["Si", 0.5019, 0.5008, 0.0012], ["Si", 0.6685, 0.8327, 0.9992], ["Si", 0.5023, 0.0033, 0.9967], ["Si", 0.6719, 0.3378, 0.0008], ["Si", 0.8338, 0.6685, 0.0028], ["Si", 0.8375, 0.1683, 0.9996], ["C", 0.1692, 0.6656, 0.0128], ["C", 0.3352, 0.0007, 0.0123], ["C", 0.167, 0.1669, 0.0127], ["C", 0.3352, 0.5016, 0.0132], ["C", 0.5043, 0.8379, 0.0122], ["C", 0.5012, 0.3323, 0.0131], ["C", 0.6665, 0.6678, 0.014], ["C", 0.8337, 0.0002, 0.0128], ["C", 0.6698, 0.1687, 0.0121], ["C", 0.8377, 0.502, 0.0136], ["C", 0.0023, 0.8351, 0.0141], ["C", 0.0028, 0.3336, 0.013], ["Si", 0.1673, 0.6663, 0.0522], ["Si", 0.3342, 0.0002, 0.0519], ["Si", 0.1668, 0.1667, 0.0524], ["Si", 0.3334, 0.5005, 0.0524], ["Si", 0.5008, 0.8345, 0.0518], ["Si", 0.5, 0.3327, 0.0525], ["Si", 0.6661, 0.6672, 0.0529], ["Si", 0.8329, 1.0, 0.0524], ["Si", 0.6668, 0.1664, 0.0519], ["Si", 0.8343, 0.5, 0.0528], ["Si", 0.0008, 0.834, 0.053], ["Si", 0.0005, 0.3335, 0.0524], ["C", 0.1667, 0.5, 0.0655], ["C", 0.3333, 0.8333, 0.0655], ["C", 0.1667, 1.0, 0.0655], ["C", 0.3333, 0.3333, 0.0655], ["C", 0.5, 0.6667, 0.0655], ["C", 0.5, 0.1667, 0.0655], ["C", 0.6667, 0.5, 0.0655], ["C", 0.8333, 0.8333, 0.0655], ["C", 0.6667, 1.0, 0.0655], ["C", 0.8333, 0.3333, 0.0655], ["C", 0.0, 0.6667, 0.0655], ["C", 0.0, 0.1667, 0.0655], ["Si", 0.1667, 0.5, 0.1049], ["Si", 0.3333, 0.8333, 0.1049], ["Si", 0.1667, 1.0, 0.1049], ["Si", 0.3333, 0.3333, 0.1049], ["Si", 0.5, 0.6667, 0.1049], ["Si", 0.5, 0.1667, 0.1049], ["Si", 0.6667, 0.5, 0.1049], ["Si", 0.8333, 0.8333, 0.1049], ["Si", 0.6667, 1.0, 0.1049], ["Si", 0.8333, 0.3333, 0.1049], ["Si", 0.0, 0.6667, 0.1049], ["Si", 0.0, 0.1667, 0.1049], ["C", 0.1667, 0.6667, 0.1181], ["C", 0.3333, 0.0, 0.1181], ["C", 0.1667, 0.1667, 0.1181], ["C", 0.3333, 0.5, 0.1181], ["C", 0.5, 0.8333, 0.1181], ["C", 0.5, 0.3333, 0.1181], ["C", 0.6667, 0.6667, 0.1181], ["C", 0.8333, 0.0, 0.1181], ["C", 0.6667, 0.1667, 0.1181], ["C", 0.8333, 0.5, 0.1181], ["C", 0.0, 0.8333, 0.1181], ["C", 0.0, 0.3333, 0.1181], ["Si", 0.1667, 0.6667, 0.1574], ["Si", 0.3333, 0.0, 0.1574], ["Si", 0.1667, 0.1667, 0.1574], ["Si", 0.3333, 0.5, 0.1574], ["Si", 0.5, 0.8333, 0.1574], ["Si", 0.5, 0.3333, 0.1574], ["Si", 0.6667, 0.6667, 0.1574], ["Si", 0.8333, 0.0, 0.1574], ["Si", 0.6667, 0.1667, 0.1574], ["Si", 0.8333, 0.5, 0.1574], ["Si", 0.0, 0.8333, 0.1574], ["Si", 0.0, 0.3333, 0.1574], ["C", 1.0, 0.5, 0.1704], ["C", 0.1667, 0.8333, 0.1704], ["C", 0.0, 0.0, 0.1704], ["C", 0.1667, 0.3333, 0.1704], ["C", 0.3333, 0.6667, 0.1704], ["C", 0.3333, 0.1667, 0.1704], ["C", 0.5, 0.5, 0.1704], ["C", 0.6667, 0.8333, 0.1704], ["C", 0.5, 1.0, 0.1704], ["C", 0.6667, 0.3333, 0.1704], ["C", 0.8333, 0.6667, 0.1704], ["C", 0.8333, 0.1667, 0.1704], ["Si", 1.0, 0.5, 0.2099], ["Si", 0.1667, 0.8333, 0.2099], ["Si", 0.0, 0.0, 0.2099], ["Si", 0.1667, 0.3333, 0.2099], ["Si", 0.3333, 0.6667, 0.2099], ["Si", 0.3333, 0.1667, 0.2099], ["Si", 0.5, 0.5, 0.2099], ["Si", 0.6667, 0.8333, 0.2099], ["Si", 0.5, 1.0, 0.2099], ["Si", 0.6667, 0.3333, 0.2099], ["Si", 0.8333, 0.6667, 0.2099], ["Si", 0.8333, 0.1667, 0.2099], ["C", 0.1667, 0.6667, 0.223], ["C", 0.3333, 0.0, 0.223], ["C", 0.1667, 0.1667, 0.223], ["C", 0.3333, 0.5, 0.223], ["C", 0.5, 0.8333, 0.223], ["C", 0.5, 0.3333, 0.223], ["C", 0.6667, 0.6667, 0.223], ["C", 0.8333, 0.0, 0.223], ["C", 0.6667, 0.1667, 0.223], ["C", 0.8333, 0.5, 0.223], ["C", 0.0, 0.8333, 0.223], ["C", 0.0, 0.3333, 0.223], ["H", 0.1667, 0.6667, 0.2453], ["H", 0.3333, 0.0, 0.2453], ["H", 0.1667, 0.1667, 0.2453], ["H", 0.3333, 0.5, 0.2453], ["H", 0.5, 0.8333, 0.2453], ["H", 0.5, 0.3333, 0.2453], ["H", 0.6667, 0.6667, 0.2453], ["H", 0.8333, 0.0, 0.2453], ["H", 0.6667, 0.1667, 0.2453], ["H", 0.8333, 0.5, 0.2453], ["H", 0.0, 0.8333, 0.2453], ["H", 0.0, 0.3333, 0.2453], ["O", 0.5039, 0.5873, 0.9172], ["Mg", 0.3208, 0.8326, 0.6305], ["Zn", 0.3603, 0.6703, 0.6817], ["Zn", 0.5644, 0.2707, 0.7262], ["O", 0.6844, 0.4927, 0.8621], ["O", 0.4886, 0.0002, 0.6053], ["Mg", 0.6769, 0.5025, 0.6783], ["Mg", 0.14, 0.8707, 0.7409], ["O", 0.4645, 0.6528, 0.7937], ["O", 0.5029, 0.4974, 0.9671], ["O", 0.811, 0.9036, 0.808], ["O", 0.3418, 0.0209, 0.6522], ["O", 0.2832, 0.9325, 0.7077], ["O", 0.6608, 0.3248, 0.6047], ["O", 0.5066, 0.6671, 0.8648], ["Zn", 0.8488, 0.0179, 0.9405], ["Mg", 0.4776, 0.0015, 0.6782], ["O", 0.8777, 0.8518, 0.8631], ["Mg", 0.7506, 0.2613, 0.6853], ["Mg", 0.5096, 0.4812, 0.8827], ["N", 0.0594, 0.9984, 0.7513], ["Mg", 0.1532, 0.7164, 0.799], ["Zn", 0.988, 0.9337, 0.8263], ["O", 0.9101, 0.2856, 0.7108], ["Mg", 0.3437, 0.5125, 0.9458], ["N", 0.5002, 0.8361, 0.6584], ["O", 0.1591, 0.1042, 0.8141], ["O", 0.6798, 0.3508, 0.966], ["N", 0.3475, 0.0315, 0.8653], ["O", 0.9035, 0.1717, 0.7698], ["O", 0.2496, 0.2986, 0.7682], ["O", 0.3158, 0.2978, 0.8725], ["N", 0.1325, 0.5351, 0.78], ["O", 0.2707, 0.8394, 0.7655], ["O", 0.0374, 0.7651, 0.8271], ["Mg", 0.6945, 0.8617, 0.8718], ["O", 0.9837, 0.305, 0.6512], ["Mg", 0.6645, 0.4915, 0.6236], ["Zn", 0.8327, 0.8373, 0.619], ["Zn", 0.1742, 0.3093, 0.8932], ["N", 0.5077, 0.5232, 0.6069], ["Mg", 0.4276, 0.8204, 0.7842], ["Zn", 0.1501, 0.5, 0.6338], ["Mg", 0.6852, 0.1902, 0.9468], ["O", 0.3628, 0.6677, 0.7223], ["Zn", 0.9105, 0.4614, 0.7222], ["O", 0.1618, 0.9759, 0.9186], ["Zn", 0.1872, 0.6405, 0.7427], ["Zn", 0.9531, 0.369, 0.7738], ["Mg", 0.4987, 0.1834, 0.6313], ["O", 0.9953, 0.4849, 0.9652], ["Zn", 0.9805, 0.6452, 0.6306], ["N", 0.2211, 0.2348, 0.6941], ["Zn", 0.8736, 0.5376, 0.9461], ["O", 0.7144, 0.6893, 0.7525], ["Mg", 0.8066, 0.5745, 0.7631], ["O", 0.7112, 0.9538, 0.9106], ["Zn", 0.2458, 0.0689, 0.6843], ["Mg", 0.1143, 0.7566, 0.6878], ["Mg", 0.3366, 0.1498, 0.8958], ["O", 0.5048, 0.3612, 0.6538], ["Mg", 0.8239, 0.3288, 0.6295], ["O", 0.8339, 0.6746, 0.969], ["O", 0.8448, 0.1729, 0.9649], ["N", 0.5045, 0.011, 0.9611], ["Mg", 0.3281, 0.1818, 0.7842], ["N", 0.0071, 0.0164, 0.6093], ["Zn", 0.6841, 0.6658, 0.9378], ["Zn", 0.4481, 0.9434, 0.8815], ["Mg", 0.506, 0.3368, 0.9489], ["O", 0.994, 0.4898, 0.6058], ["Mg", 0.0219, 0.3496, 0.9383], ["Mg", 0.171, 0.9921, 0.6282], ["Zn", 0.3741, 0.6468, 0.8965], ["Zn", 0.8375, 0.6651, 0.842], ["O", 0.3314, 0.1764, 0.6066], ["O", 0.1693, 0.837, 0.6057], ["Mg", 0.6272, 0.4113, 0.8247], ["O", 0.1752, 0.3395, 0.9654], ["O", 0.5958, 0.1028, 0.7114], ["Zn", 0.8967, 0.8902, 0.6696], ["Zn", 0.9808, 0.829, 0.8932], ["Mg", 0.3073, 0.9148, 0.9395], ["Mg", 0.6446, 0.0041, 0.6279], ["Mg", 0.5657, 0.6923, 0.7275], ["Zn", 0.3945, 0.4133, 0.6831], ["Mg", 0.0023, 0.8281, 0.9473], ["O", 0.1578, 0.6733, 0.655], ["N", 0.857, 0.6548, 0.9163], ["O", 0.5733, 0.6022, 0.692], ["O", 0.7483, 0.5861, 0.8045], ["Zn", 0.4212, 0.6954, 0.8328], ["N", 0.0185, 0.6609, 0.7276], ["Zn", 0.7397, 0.4439, 0.898], ["O", 0.6346, 0.0186, 0.8603], ["O", 0.2022, 0.4777, 0.9128], ["O", 0.5253, 0.3147, 0.91], ["N", 0.3443, 0.8156, 0.8241], ["Zn", 0.1807, 0.1771, 0.7316], ["Zn", 0.2156, 0.8575, 0.8469], ["O", 0.3298, 0.1738, 0.9649], ["Mg", 0.0681, 0.2988, 0.6865], ["O", 0.6787, 0.8299, 0.9645], ["Zn", 0.8678, 0.8848, 0.7399], ["Zn", 0.6626, 0.845, 0.6786], ["N", 0.5903, 0.0117, 0.7712], ["Zn", 0.2771, 0.4805, 0.7791], ["Zn", 0.3265, 0.1741, 0.8399], ["N", 0.8396, 0.6714, 0.6077], ["Zn", 0.6704, 0.7101, 0.7919], ["O", 0.7234, 0.9067, 0.7183], ["O", 0.817, 0.1633, 0.6049], ["Zn", 0.1567, 0.145, 0.944], ["O", 0.4336, 0.1646, 0.7527], ["Zn", 0.7403, 0.0087, 0.7896], ["O", 0.3541, 0.6758, 0.9655], ["Zn", 0.7454, 0.1358, 0.891], ["Mg", 0.4327, 0.9817, 0.739], ["O", 0.6537, 0.1604, 0.6521], ["O", 0.7755, 0.3763, 0.7647], ["Mg", 0.4953, 0.04, 0.831], ["O", 0.3253, 0.6757, 0.6057], ["N", 0.4896, 0.2151, 0.8133], ["O", 0.8131, 0.4897, 0.6525], ["O", 0.9918, 0.9905, 0.966], ["O", 0.174, 0.3438, 0.6055], ["Zn", 0.9967, 0.1789, 0.624], ["Mg", 0.7571, 0.1007, 0.7345], ["Mg", 0.0546, 0.133, 0.7816], ["O", 0.3126, 0.5016, 0.6556], ["O", 0.0288, 0.1762, 0.919], ["O", 0.1564, 0.8235, 0.9668], ["Mg", 0.3491, 0.3609, 0.6269], ["O", 0.3824, 0.8207, 0.9124], ["O", 0.0656, 0.8923, 0.6667], ["Zn", 0.5289, 0.8555, 0.9433], ["Mg", 0.6003, 0.2046, 0.779], ["Mg", 0.48, 0.6716, 0.628], ["O", 0.808, 0.3021, 0.9133], ["O", 0.6581, 0.8444, 0.6059], ["O", 0.7148, 0.4051, 0.7067]]}, "structure_after_r2scan": {"lattice_angstrom": [[9.228, 5.328, 0.0], [-9.228, 5.328, 0.0], [0.0, 0.0, 47.993]], "sites_fractional": [["Si", 0.998, 0.498, 0.5715], ["Si", 0.163, 0.8311, 0.5716], ["Si", 0.0017, 0.0046, 0.5728], ["Si", 0.1687, 0.3365, 0.5711], ["Si", 0.3308, 0.6674, 0.5714], ["Si", 0.3328, 0.1695, 0.5719], ["Si", 0.5041, 0.5059, 0.5713], ["Si", 0.6637, 0.8354, 0.5706], ["Si", 0.4955, 0.9994, 0.5712], ["Si", 0.6644, 0.3309, 0.5706], ["Si", 0.8318, 0.6671, 0.5711], ["Si", 0.8291, 0.1654, 0.5708], ["C", 0.1635, 0.6655, 0.5582], ["C", 0.3296, 0.0002, 0.5586], ["C", 0.1671, 0.169, 0.5583], ["C", 0.3325, 0.5025, 0.5578], ["C", 0.4967, 0.8336, 0.5579], ["C", 0.4992, 0.3345, 0.5581], ["C", 0.6674, 0.6716, 0.5571], ["C", 0.8329, 0.0007, 0.5583], ["C", 0.6633, 0.1646, 0.5576], ["C", 0.832, 0.4991, 0.5582], ["C", 0.9999, 0.8361, 0.5584], ["C", 0.9986, 0.3323, 0.5584], ["Si", 0.1661, 0.6665, 0.5188], ["Si", 0.3326, 0.0002, 0.519], ["Si", 0.1665, 0.1667, 0.5189], ["Si", 0.3337, 0.5004, 0.5187], ["Si", 0.4996, 0.8334, 0.5187], ["Si", 0.4997, 0.3334, 0.5189], ["Si", 0.6671, 0.6676, 0.5183], ["Si", 0.8336, 0.0, 0.5189], ["Si", 0.666, 0.1661, 0.5186], ["Si", 0.8333, 0.5, 0.5188], ["Si", 0.9999, 0.8341, 0.519], ["Si", 0.9998, 0.3331, 0.5189], ["C", 0.1667, 0.5, 0.5055], ["C", 0.3333, 0.8333, 0.5055], ["C", 0.1667, 1.0, 0.5055], ["C", 0.3333, 0.3333, 0.5055], ["C", 0.5, 0.6667, 0.5055], ["C", 0.5, 0.1667, 0.5055], ["C", 0.6667, 0.5, 0.5055], ["C", 0.8333, 0.8333, 0.5055], ["C", 0.6667, 1.0, 0.5055], ["C", 0.8333, 0.3333, 0.5055], ["C", 0.0, 0.6667, 0.5055], ["C", 0.0, 0.1667, 0.5055], ["Si", 0.1667, 0.5, 0.4661], ["Si", 0.3333, 0.8333, 0.4661], ["Si", 0.1667, 1.0, 0.4661], ["Si", 0.3333, 0.3333, 0.4661], ["Si", 0.5, 0.6667, 0.4661], ["Si", 0.5, 0.1667, 0.4661], ["Si", 0.6667, 0.5, 0.4661], ["Si", 0.8333, 0.8333, 0.4661], ["Si", 0.6667, 1.0, 0.4661], ["Si", 0.8333, 0.3333, 0.4661], ["Si", 0.0, 0.6667, 0.4661], ["Si", 0.0, 0.1667, 0.4661], ["C", 0.1667, 0.6667, 0.4529], ["C", 0.3333, 0.0, 0.4529], ["C", 0.1667, 0.1667, 0.4529], ["C", 0.3333, 0.5, 0.4529], ["C", 0.5, 0.8333, 0.4529], ["C", 0.5, 0.3333, 0.4529], ["C", 0.6667, 0.6667, 0.4529], ["C", 0.8333, 0.0, 0.4529], ["C", 0.6667, 0.1667, 0.4529], ["C", 0.8333, 0.5, 0.4529], ["C", 0.0, 0.8333, 0.4529], ["C", 0.0, 0.3333, 0.4529], ["Si", 0.1667, 0.6667, 0.4136], ["Si", 0.3333, 0.0, 0.4136], ["Si", 0.1667, 0.1667, 0.4136], ["Si", 0.3333, 0.5, 0.4136], ["Si", 0.5, 0.8333, 0.4136], ["Si", 0.5, 0.3333, 0.4136], ["Si", 0.6667, 0.6667, 0.4136], ["Si", 0.8333, 0.0, 0.4136], ["Si", 0.6667, 0.1667, 0.4136], ["Si", 0.8333, 0.5, 0.4136], ["Si", 0.0, 0.8333, 0.4136], ["Si", 0.0, 0.3333, 0.4136], ["C", 1.0, 0.5, 0.4006], ["C", 0.1667, 0.8333, 0.4006], ["C", 0.0, 0.0, 0.4006], ["C", 0.1667, 0.3333, 0.4006], ["C", 0.3333, 0.6667, 0.4006], ["C", 0.3333, 0.1667, 0.4006], ["C", 0.5, 0.5, 0.4006], ["C", 0.6667, 0.8333, 0.4006], ["C", 0.5, 1.0, 0.4006], ["C", 0.6667, 0.3333, 0.4006], ["C", 0.8333, 0.6667, 0.4006], ["C", 0.8333, 0.1667, 0.4006], ["Si", 1.0, 0.5, 0.3612], ["Si", 0.1667, 0.8333, 0.3612], ["Si", 0.0, 0.0, 0.3612], ["Si", 0.1667, 0.3333, 0.3612], ["Si", 0.3333, 0.6667, 0.3612], ["Si", 0.3333, 0.1667, 0.3612], ["Si", 0.5, 0.5, 0.3612], ["Si", 0.6667, 0.8333, 0.3612], ["Si", 0.5, 1.0, 0.3612], ["Si", 0.6667, 0.3333, 0.3612], ["Si", 0.8333, 0.6667, 0.3612], ["Si", 0.8333, 0.1667, 0.3612], ["C", 0.1667, 0.6667, 0.348], ["C", 0.3333, 0.0, 0.348], ["C", 0.1667, 0.1667, 0.348], ["C", 0.3333, 0.5, 0.348], ["C", 0.5, 0.8333, 0.348], ["C", 0.5, 0.3333, 0.348], ["C", 0.6667, 0.6667, 0.348], ["C", 0.8333, 0.0, 0.348], ["C", 0.6667, 0.1667, 0.348], ["C", 0.8333, 0.5, 0.348], ["C", 0.0, 0.8333, 0.348], ["C", 0.0, 0.3333, 0.348], ["H", 0.1667, 0.6667, 0.3257], ["H", 0.3333, 0.0, 0.3257], ["H", 0.1667, 0.1667, 0.3257], ["H", 0.3333, 0.5, 0.3257], ["H", 0.5, 0.8333, 0.3257], ["H", 0.5, 0.3333, 0.3257], ["H", 0.6667, 0.6667, 0.3257], ["H", 0.8333, 0.0, 0.3257], ["H", 0.6667, 0.1667, 0.3257], ["H", 0.8333, 0.5, 0.3257], ["H", 0.0, 0.8333, 0.3257], ["H", 0.0, 0.3333, 0.3257], ["Si", 0.0021, 0.4972, 0.9995], ["Si", 0.1659, 0.829, 0.0006], ["Si", 0.998, 0.9965, 0.0011], ["Si", 0.1689, 0.3335, 0.0001], ["Si", 0.3376, 0.6681, 0.9993], ["Si", 0.3307, 0.1632, 0.9998], ["Si", 0.5011, 0.4985, 0.0012], ["Si", 0.6675, 0.8302, 0.9995], ["Si", 0.5003, 0.0004, 0.9967], ["Si", 0.6707, 0.3358, 0.0006], ["Si", 0.8329, 0.6668, 0.0025], ["Si", 0.8364, 0.1663, 0.9996], ["C", 0.1682, 0.6637, 0.0127], ["C", 0.3337, 0.9985, 0.0122], ["C", 0.1657, 0.1649, 0.0128], ["C", 0.3345, 0.4996, 0.0132], ["C", 0.5029, 0.8354, 0.0122], ["C", 0.5002, 0.3302, 0.013], ["C", 0.6658, 0.6655, 0.014], ["C", 0.8327, 0.9984, 0.0128], ["C", 0.6686, 0.1667, 0.0119], ["C", 0.8366, 0.5004, 0.0134], ["C", 0.0011, 0.833, 0.0141], ["C", 0.0017, 0.3318, 0.0129], ["Si", 0.167, 0.6658, 0.0522], ["Si", 0.3339, 0.9998, 0.0519], ["Si", 0.1665, 0.1662, 0.0524], ["Si", 0.3333, 0.5002, 0.0524], ["Si", 0.5006, 0.8341, 0.0518], ["Si", 0.4998, 0.3322, 0.0525], ["Si", 0.6659, 0.6667, 0.0529], ["Si", 0.8327, 0.9997, 0.0524], ["Si", 0.6666, 0.1661, 0.0518], ["Si", 0.8342, 0.4998, 0.0527], ["Si", 0.0005, 0.8336, 0.053], ["Si", 0.0003, 0.3332, 0.0523], ["C", 0.1667, 0.5, 0.0655], ["C", 0.3333, 0.8333, 0.0655], ["C", 0.1667, 1.0, 0.0655], ["C", 0.3333, 0.3333, 0.0655], ["C", 0.5, 0.6667, 0.0655], ["C", 0.5, 0.1667, 0.0655], ["C", 0.6667, 0.5, 0.0655], ["C", 0.8333, 0.8333, 0.0655], ["C", 0.6667, 1.0, 0.0655], ["C", 0.8333, 0.3333, 0.0655], ["C", 0.0, 0.6667, 0.0655], ["C", 0.0, 0.1667, 0.0655], ["Si", 0.1667, 0.5, 0.1049], ["Si", 0.3333, 0.8333, 0.1049], ["Si", 0.1667, 1.0, 0.1049], ["Si", 0.3333, 0.3333, 0.1049], ["Si", 0.5, 0.6667, 0.1049], ["Si", 0.5, 0.1667, 0.1049], ["Si", 0.6667, 0.5, 0.1049], ["Si", 0.8333, 0.8333, 0.1049], ["Si", 0.6667, 1.0, 0.1049], ["Si", 0.8333, 0.3333, 0.1049], ["Si", 0.0, 0.6667, 0.1049], ["Si", 0.0, 0.1667, 0.1049], ["C", 0.1667, 0.6667, 0.1181], ["C", 0.3333, 0.0, 0.1181], ["C", 0.1667, 0.1667, 0.1181], ["C", 0.3333, 0.5, 0.1181], ["C", 0.5, 0.8333, 0.1181], ["C", 0.5, 0.3333, 0.1181], ["C", 0.6667, 0.6667, 0.1181], ["C", 0.8333, 0.0, 0.1181], ["C", 0.6667, 0.1667, 0.1181], ["C", 0.8333, 0.5, 0.1181], ["C", 0.0, 0.8333, 0.1181], ["C", 0.0, 0.3333, 0.1181], ["Si", 0.1667, 0.6667, 0.1574], ["Si", 0.3333, 0.0, 0.1574], ["Si", 0.1667, 0.1667, 0.1574], ["Si", 0.3333, 0.5, 0.1574], ["Si", 0.5, 0.8333, 0.1574], ["Si", 0.5, 0.3333, 0.1574], ["Si", 0.6667, 0.6667, 0.1574], ["Si", 0.8333, 0.0, 0.1574], ["Si", 0.6667, 0.1667, 0.1574], ["Si", 0.8333, 0.5, 0.1574], ["Si", 0.0, 0.8333, 0.1574], ["Si", 0.0, 0.3333, 0.1574], ["C", 1.0, 0.5, 0.1704], ["C", 0.1667, 0.8333, 0.1704], ["C", 0.0, 0.0, 0.1704], ["C", 0.1667, 0.3333, 0.1704], ["C", 0.3333, 0.6667, 0.1704], ["C", 0.3333, 0.1667, 0.1704], ["C", 0.5, 0.5, 0.1704], ["C", 0.6667, 0.8333, 0.1704], ["C", 0.5, 1.0, 0.1704], ["C", 0.6667, 0.3333, 0.1704], ["C", 0.8333, 0.6667, 0.1704], ["C", 0.8333, 0.1667, 0.1704], ["Si", 1.0, 0.5, 0.2099], ["Si", 0.1667, 0.8333, 0.2099], ["Si", 0.0, 0.0, 0.2099], ["Si", 0.1667, 0.3333, 0.2099], ["Si", 0.3333, 0.6667, 0.2099], ["Si", 0.3333, 0.1667, 0.2099], ["Si", 0.5, 0.5, 0.2099], ["Si", 0.6667, 0.8333, 0.2099], ["Si", 0.5, 1.0, 0.2099], ["Si", 0.6667, 0.3333, 0.2099], ["Si", 0.8333, 0.6667, 0.2099], ["Si", 0.8333, 0.1667, 0.2099], ["C", 0.1667, 0.6667, 0.223], ["C", 0.3333, 0.0, 0.223], ["C", 0.1667, 0.1667, 0.223], ["C", 0.3333, 0.5, 0.223], ["C", 0.5, 0.8333, 0.223], ["C", 0.5, 0.3333, 0.223], ["C", 0.6667, 0.6667, 0.223], ["C", 0.8333, 0.0, 0.223], ["C", 0.6667, 0.1667, 0.223], ["C", 0.8333, 0.5, 0.223], ["C", 0.0, 0.8333, 0.223], ["C", 0.0, 0.3333, 0.223], ["H", 0.1667, 0.6667, 0.2453], ["H", 0.3333, 0.0, 0.2453], ["H", 0.1667, 0.1667, 0.2453], ["H", 0.3333, 0.5, 0.2453], ["H", 0.5, 0.8333, 0.2453], ["H", 0.5, 0.3333, 0.2453], ["H", 0.6667, 0.6667, 0.2453], ["H", 0.8333, 0.0, 0.2453], ["H", 0.6667, 0.1667, 0.2453], ["H", 0.8333, 0.5, 0.2453], ["H", 0.0, 0.8333, 0.2453], ["H", 0.0, 0.3333, 0.2453], ["O", 0.5018, 0.5774, 0.9172], ["Mg", 0.3216, 0.8264, 0.6299], ["Zn", 0.3478, 0.6597, 0.6799], ["Zn", 0.5604, 0.2496, 0.7252], ["O", 0.6761, 0.4732, 0.862], ["O", 0.4877, 0.9956, 0.6053], ["Mg", 0.6797, 0.4885, 0.6788], ["Mg", 0.1369, 0.8503, 0.7402], ["O", 0.4599, 0.6331, 0.7934], ["O", 0.5019, 0.4933, 0.967], ["O", 0.8191, 0.8853, 0.8046], ["O", 0.3409, 0.0123, 0.652], ["O", 0.2791, 0.913, 0.707], ["O", 0.6627, 0.322, 0.6047], ["O", 0.501, 0.6492, 0.8647], ["Zn", 0.8444, 0.0098, 0.9415], ["Mg", 0.4706, 0.9849, 0.6784], ["O", 0.8707, 0.8321, 0.8625], ["Mg", 0.7478, 0.2298, 0.6867], ["Mg", 0.5021, 0.4624, 0.8834], ["N", 0.0546, 0.9775, 0.7487], ["Mg", 0.1477, 0.6952, 0.7988], ["Zn", 0.9847, 0.9115, 0.8269], ["O", 0.9069, 0.259, 0.7118], ["Mg", 0.3417, 0.5071, 0.946], ["N", 0.5014, 0.8279, 0.6577], ["O", 0.1543, 0.0779, 0.8132], ["O", 0.6772, 0.3466, 0.9657], ["N", 0.3414, 0.0129, 0.8649], ["O", 0.8975, 0.1484, 0.7704], ["O", 0.2402, 0.2744, 0.7682], ["O", 0.3059, 0.2799, 0.8717], ["N", 0.1289, 0.5157, 0.7789], ["O", 0.2661, 0.8169, 0.7646], ["O", 0.0299, 0.7389, 0.8274], ["Mg", 0.6879, 0.841, 0.8729], ["O", 0.9863, 0.2994, 0.6517], ["Mg", 0.6656, 0.4847, 0.6244], ["Zn", 0.8315, 0.8386, 0.6196], ["Zn", 0.168, 0.2963, 0.8931], ["N", 0.513, 0.5223, 0.606], ["Mg", 0.4229, 0.7999, 0.7842], ["Zn", 0.1521, 0.4913, 0.6334], ["Mg", 0.6819, 0.1847, 0.947], ["O", 0.3576, 0.6467, 0.7207], ["Zn", 0.9022, 0.4349, 0.7238], ["O", 0.1538, 0.9608, 0.9178], ["Zn", 0.1865, 0.6196, 0.7416], ["Zn", 0.9516, 0.3449, 0.7736], ["Mg", 0.4993, 0.1762, 0.6311], ["O", 0.9933, 0.4805, 0.9651], ["Zn", 0.9831, 0.6476, 0.629], ["N", 0.2219, 0.2225, 0.6932], ["Zn", 0.8724, 0.5343, 0.9463], ["O", 0.7069, 0.663, 0.7518], ["Mg", 0.7994, 0.5517, 0.7639], ["O", 0.7121, 0.9397, 0.9106], ["Zn", 0.243, 0.0534, 0.6844], ["Mg", 0.1081, 0.7374, 0.6873], ["Mg", 0.3261, 0.1324, 0.8955], ["O", 0.5086, 0.355, 0.6529], ["Mg", 0.8266, 0.3267, 0.6301], ["O", 0.8328, 0.673, 0.9686], ["O", 0.843, 0.1695, 0.9648], ["N", 0.5013, 0.0057, 0.9608], ["Mg", 0.3234, 0.1609, 0.7839], ["N", 0.0085, 0.0125, 0.6092], ["Zn", 0.6786, 0.6555, 0.939], ["Zn", 0.4463, 0.9333, 0.8824], ["Mg", 0.5017, 0.3295, 0.9488], ["O", 0.9946, 0.4895, 0.6059], ["Mg", 0.0201, 0.3418, 0.9392], ["Mg", 0.1715, 0.9887, 0.6281], ["Zn", 0.3724, 0.6352, 0.8967], ["Zn", 0.8298, 0.6433, 0.8423], ["O", 0.332, 0.1723, 0.6065], ["O", 0.1593, 0.8246, 0.6062], ["Mg", 0.6179, 0.39, 0.8251], ["O", 0.1736, 0.3361, 0.9657], ["O", 0.5914, 0.0791, 0.7116], ["Zn", 0.8925, 0.8722, 0.6697], ["Zn", 0.9755, 0.8121, 0.8932], ["Mg", 0.3033, 0.9012, 0.9396], ["Mg", 0.6458, 0.9995, 0.6278], ["Mg", 0.5587, 0.6709, 0.7271], ["Zn", 0.3952, 0.4042, 0.6826], ["Mg", 0.0016, 0.8264, 0.9473], ["O", 0.1708, 0.6641, 0.656], ["N", 0.848, 0.6393, 0.9157], ["O", 0.576, 0.5878, 0.6918], ["O", 0.7409, 0.5624, 0.8044], ["Zn", 0.4155, 0.6785, 0.8332], ["N", 0.0149, 0.638, 0.7274], ["Zn", 0.7326, 0.4277, 0.8984], ["O", 0.6292, 0.9992, 0.8603], ["O", 0.2002, 0.4663, 0.9126], ["O", 0.5135, 0.3017, 0.9099], ["N", 0.3369, 0.7955, 0.8234], ["Zn", 0.1808, 0.1638, 0.7312], ["Zn", 0.2087, 0.8353, 0.8474], ["O", 0.3263, 0.1699, 0.965], ["Mg", 0.0629, 0.2781, 0.687], ["O", 0.677, 0.8255, 0.9647], ["Zn", 0.8605, 0.8576, 0.7387], ["Zn", 0.6542, 0.8226, 0.6789], ["N", 0.5858, 0.9912, 0.7709], ["Zn", 0.2749, 0.4597, 0.779], ["Zn", 0.3199, 0.1543, 0.8397], ["N", 0.8275, 0.6679, 0.6066], ["Zn", 0.6661, 0.6889, 0.7914], ["O", 0.7143, 0.8828, 0.7185], ["O", 0.819, 0.1608, 0.6051], ["Zn", 0.1547, 0.1443, 0.9452], ["O", 0.4303, 0.1461, 0.7522], ["Zn", 0.733, 0.9862, 0.7903], ["O", 0.3508, 0.6705, 0.9655], ["Zn", 0.7413, 0.117, 0.8914], ["Mg", 0.4284, 0.9623, 0.7389], ["O", 0.6556, 0.1554, 0.652], ["O", 0.7733, 0.3548, 0.7636], ["Mg", 0.4885, 0.0187, 0.8312], ["O", 0.3266, 0.6711, 0.6054], ["N", 0.4839, 0.1935, 0.8128], ["O", 0.8233, 0.5005, 0.6517], ["O", 0.9911, 0.9877, 0.9662], ["O", 0.1765, 0.3414, 0.6054], ["Zn", 0.9975, 0.1747, 0.6238], ["Mg", 0.7513, 0.0752, 0.7355], ["Mg", 0.0419, 0.0978, 0.7809], ["O", 0.3219, 0.4955, 0.654], ["O", 0.0253, 0.1687, 0.9195], ["O", 0.1532, 0.8187, 0.9669], ["Mg", 0.352, 0.3558, 0.6268], ["O", 0.3816, 0.8086, 0.9127], ["O", 0.0623, 0.8738, 0.6658], ["Zn", 0.5256, 0.8479, 0.9443], ["Mg", 0.5967, 0.1847, 0.7787], ["Mg", 0.4823, 0.6687, 0.6278], ["O", 0.7967, 0.2855, 0.9124], ["O", 0.6576, 0.8415, 0.6053], ["O", 0.7136, 0.379, 0.7051]]}, "definitions": "The barrier for holes is the channel's valence edge less the insulator's, and that for electrons is the insulator's conduction edge less the channel's. By our own rule, the glass's valence edge passes over one filled level for every 20 anions, which in oxides usually puts it 0.2 to 0.7 eV under the highest, and with nitrogen can put it further. Its conduction edge passes over up to as many empty levels that are spread over fewer than ten atoms.", "notes_on_the_results": {"why_null": "On GaN, this method put the conduction edge about 3 eV too low for MgO, and 1.5 eV too high for an oxide of Al and Ti, so it gives no barrier for electrons for insulators like those. Most of this design's stacks have no gap, so charge can cross their interfaces and pin the line-up. The mean barriers are left null, as are those of each stack with no gap."}, "run_times": ["r²SCAN and HSE06 on the channel's crystal (8 atoms): 8 s on 16 vCPUs (Intel Xeon).", "melt, quench and vibrations of the glass with PET-MAD, 6 runs (141 atoms): 3,472 to 3,669 s each on 4 vCPUs (AMD EPYC).", "r²SCAN relaxation of the glass in the DFT code, 6 runs (141 atoms): 331 to 997 s each on 16 vCPUs (AMD EPYC, Intel Xeon).", "levels of the glass in the DFT code, once with HSE06 and twice with dielectric-dependent PBE0, 6 runs (141 atoms): 510 to 981 s each on 16 vCPUs (AMD EPYC, Intel Xeon).", "melt and quench of the insulator on the channel with PET-MAD, 10 runs (309 atoms): 770 to 2,402 s each on 16 vCPUs (AMD EPYC, Intel Xeon).", "r²SCAN relaxation of the stack in the DFT code, 10 runs (405 atoms): 262 to 805 s each on 16 vCPUs (AMD EPYC, Intel Xeon)."]}